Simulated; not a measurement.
{"formula": "SrNiCuSi2", "space_group": "I-4m2", "property": "electric field gradients and quadrupole couplings", "method": {"name": "r²SCAN", "program": "our DFT code", "known_error": "In our tests on 74 crystals, 83 quadrupole couplings of various elements lay typically 10% from the measured ones, and within 25% four times in five, though small ones can be far off."}, "notes": ["The gradients are for atoms at rest. Vzz is the tensor's principal value of largest size. A coupling is the size of eQVzz/h, for the isotope's tabulated quadrupole moment Q (Stone, IAEA, INDC(NDS)-0833, 2021).", "The gradient at Ni is less sure than the known error says. In our repeats of gradients over 0.3 × 10²¹ V/m² that passed our other checks, our DFT code's and VASP's sizes differed by over a quarter at 17 of 48 sites of Ni and 12 of 44 of Ir, against 4% of all others."], "caution": "Some of these results are doubtful; see the notes after them.", "structure": {"cell": {"a": 4.13, "c": 9.855}, "sites": [["Sr", "2a", 0, 0, 0], ["Ni", "2c", 0, 0.5, 0.25], ["Cu", "2d", 0, 0.5, 0.75], ["Si", "4e", 0, 0, 0.3676]], "relaxed_in": "r²SCAN", "starting_structure": "a calculated one from the Alexandria database"}, "values": {"sites": {"Sr": {"Vzz_1e21_V_per_m2": -0.55, "asymmetry": 0.0, "isotope": "87Sr", "quadrupole_coupling_size_MHz": 4.03, "highest_NQR_line_MHz": 0.672}, "Ni": {"Vzz_1e21_V_per_m2": 0.12, "asymmetry": 0.0, "isotope": "61Ni", "quadrupole_coupling_size_MHz": 0.461, "highest_NQR_line_MHz": 0.23}, "Cu": {"Vzz_1e21_V_per_m2": 0.88, "asymmetry": 0.0, "Vzz_axis": "along c", "isotope": "63Cu", "quadrupole_coupling_size_MHz": 4.66, "highest_NQR_line_MHz": 2.33}, "Si": {"Vzz_1e21_V_per_m2": 2.99, "asymmetry": 0.31}}}, "ground_state": {"method": "r²SCAN", "program": "our DFT code", "energy_above_hull_meV_per_atom": 57, "magnetic_order": "none"}, "notes_on_the_results": {"notes": ["By Löwdin's projections, Cu's d orbitals hold 9.67 electrons, and dxy + dx²−y² − (dxz + dyz)/2 − dz² is 0.00, with z along the axis of Vzz. These counts move charge from anions to cations, so they compare only between sites with like neighbours, and to about 0.03 electron. A positive imbalance makes Vzz more positive, but uneven p orbitals, which aren't counted, often outweigh it.", "At Sr, Ni and Si, a coarser mesh of k-points may change the gradient by up to a quarter, or by 0.04 × 10²¹ V/m² where it is small."]}, "run_times": {"this_property": ["Our DFT code, r²SCAN single point with electric field gradients, 2 runs (5 atoms): 22 s (2,304 k-points) and 33 s (4,800 k-points) on 4 vCPUs (AMD EPYC).", "Our DFT code, r²SCAN single point (5 atoms, 1,125 k-points): 16 s on 4 vCPUs (AMD EPYC).", "Together these used 4.7 vCPU-minutes."]}}